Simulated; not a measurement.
{"formula": "K2CuTaSe4", "space_group": "Fddd", "property": "lattice thermal conductivity", "of": {"temperature_K": 600}, "method": {"name": "the phonons' Boltzmann equation with three-phonon, four-phonon and isotope scattering, and wave-like tunnelling between branches, on forces from r²SCAN+rVV10", "program": "The DFT code, phono3py 4.13 and FourPhonon 1.3, with our own scripts for the force constants", "known_error": "In our tests near 300 K, some in PBEsol, crystals that were too anharmonic for this method or had imaginary modes came out at 0.3 to 4 times the measured value."}, "notes": ["Wavevectors q are in the reciprocal axes of the conventional cell.", "The values leave out spin–orbit coupling.", "The remaining notes are on the crystal's structure and ground state.", "r²SCAN+rVV10 puts Cu's and Ag's filled d levels too high, so such a compound's gap is typically 0.6 to 1.1 eV too narrow, and can close."], "caution": "Some of these results are doubtful; see the notes after them.", "values": {"conductivity_W_per_m_K": null}, "structure": {"origin_choice": 2, "cell": {"a": 5.704, "b": 13.408, "c": 23.821}, "sites": [["K", "16g", 0.125, 0.125, 0.445], ["Cu", "8a", 0.125, 0.125, 0.125], ["Ta", "8b", 0.125, 0.125, 0.625], ["Se", "32h", 0.1192, 0.271, 0.9328]], "relaxed_in": "r²SCAN+rVV10", "starting_structure": "a measured one from the Crystallography Open Database"}, "ground_state": {"method": "r²SCAN+rVV10", "program": "dft", "energy_above_hull_meV_per_atom": 0, "magnetic_order": "none"}, "notes_on_the_results": {"notes": ["The conductivity isn't settled, since at 600 K the calculated widths of its phonons are on average 15.7% of their frequencies, counting none as over 100%, and we trust this perturbation theory only up to 8%. Without four-phonon scattering, whose calculated rates are unsure once they are so high, the mean width would be 6.7%. The fitted force constants give no imaginary phonon.", "The solution itself came to 0.35 W/(m K), as a mean over directions. That and the figures below may be far off, and count as no values. In our tests, crystals that were too anharmonic mostly came out at 0.4 to 0.9 times their measured conductivities, but CuI at 4 times. The force constants were fitted to the forces in 86 randomly displaced supercells, with Born charges found by perturbation theory with r²SCAN.", "By direction, the solution came to 0.56 W/(m K) along a, 0.28 along b and 0.22 along c.", "The heat capacity is 1.44 MJ/(m³ K). In displacements as large as classical thermal motion's, the cubic forces are 29% of the harmonic ones. The strongest bonds set that figure, which says little of a loosely held atom. Over all the modes, most of which carry little heat, the phonons' widths are on average 15.7% of their frequencies, and would be 6.7% without four-phonon scattering. Four-phonon collisions make 30% of the scattering of those that carry the heat.", "Half of the heat is carried by phonons below 29 cm⁻¹, and nine tenths below 72, in a spectrum that reaches 298 and whose widest gap runs from 181 to 259. Half is carried by free paths of over 3.0 nm, in modes that hold 1.3% of the heat capacity. Half is carried by phonons that are faster than 1.5 km/s, and half by those that live longer than 1.9 ps. These medians follow whichever modes still carry the heat, so more scattering can raise them. Those figures are of the mean over directions. In the worst one, half of the heat is carried by modes that hold 0.14% of the heat capacity, and the carriers' velocities have a median component that way of 1.1 km/s, and their lifetimes a median of 5.7 ps. In the best, those are 1.4%, 1.5 km/s and 1.1 ps.", "By frequency, in steps of 20 cm⁻¹ from zero, the shares of the heat are 28, 36, 16, 12, 2 and 2%, with 4% above 120. By branch, counted from the lowest at each wavevector, the first 6 carry 17, 16, 13, 14, 5 and 3%, and the other 42 together 33%.", "These are the 8 modes with the largest shares of the heat on this mesh of 540 wavevectors, each with its number of equivalent wavevectors, its frequency, speed and lifetime, and their joint share: branch 3 at q = (0, 1/5, 0), ×2, 13 cm⁻¹, 2.6 km/s, 23 ps, 3.8%; branch 4 at q = (1/9, 0, 0), ×2, 26 cm⁻¹, 3.9 km/s, 5.7 ps, 3.0%; branch 3 at q = (0, 0, 1/3), ×2, 13 cm⁻¹, 2.8 km/s, 11 ps, 2.0%; branch 4 at q = (1/9, 1/5, 0), ×4, 28 cm⁻¹, 3.5 km/s, 3.0 ps, 1.9%; branch 4 at q = (1/9, 1/5, 1/3), ×8, 29 cm⁻¹, 3.2 km/s, 1.9 ps, 1.7%; branch 3 at q = (0, 1/5, 1/3), ×4, 16 cm⁻¹, 2.1 km/s, 8.6 ps, 1.7%; branch 4 at q = (1/9, 0, 1/3), ×4, 27 cm⁻¹, 3.3 km/s, 2.9 ps, 1.7%; branch 2 at q = (1/9, 1/5, 1/3), ×8, 16 cm⁻¹, 1.6 km/s, 6.1 ps, 1.4%. The modes nearest Γ also stand for the longer waves that the mesh misses, so their shares, and those of the lowest frequencies, depend on the mesh. The four-phonon rates are sampled at random, so the lifetime and share of a mode that is scattered mostly that way can be far off.", "It would be 31% higher without four-phonon scattering, the same with one isotope of each element, and 1% higher by relaxation times. Tunnelling between modes gives 38% of it, or 0.14 W/(m K), which is left out of the shares of the heat above. Our own correction for the longest sound waves, which phono3py's mesh samples poorly, gives 7% of the conductivity. In grains of 100 nm, whose walls scatter every phonon, it is 0.34 W/(m K), or 97% as much. That includes 0.14 W/(m K) of tunnelling, which was calculated again with the walls' scattering added to the modes' widths. Of the heat in those grains, tunnelling aside, half is carried below 31 cm⁻¹ and nine tenths below 72, and the lowest three branches carry 43%. With tunnelling, the conductivity within such a grain is 0.54 W/(m K) along a, 0.26 along b and 0.21 along c. Tunnelling isn't calculated again for the mean values without four-phonon scattering and with one isotope of each element, but is held at 0.14 W/(m K).", "By the fitted force constants, the lowest optical mode at Γ is 21 cm⁻¹, moving the atoms mostly along b, with 54% of its kinetic energy on Se, 29% on Ta and 13% on Cu; and the lowest mode of the waves that double the cell, at the zone-boundary point q = (0, 0, 1), is 11 cm⁻¹, with 51% of its kinetic energy on Se, 28% on Ta, 11% on Cu and 10% on K. Under 40 cm⁻¹ the fit can be off by tens of cm⁻¹, and can hide a weak instability. A mode can be low because its atoms are heavy, so these shares needn't show which atom is held most loosely.", "At 600 K its phonons are strongly damped. Heat then also shifts their frequencies, which is left out, and can change the value by a third or more.", "A separate calculation of its harmonic spectrum, by frozen waves, found no imaginary mode at its own wavevectors."]}, "run_times": {"this_property": ["Drawing of randomly displaced supercells: 2 s on 4 vCPUs (AMD EPYC).", "r²SCAN+rVV10 single point, 90 runs: from 14 s (48 atoms, 6 k-points) to 55 s (80 atoms, 8 k-points) on 16 vCPUs, summing to 43 min.", "r²SCAN DFPT permittivity and Born charges with their ground state (16 atoms, 40 k-points, further k-points of its own for the field's response): 21 s on 16 vCPUs (AMD EPYC).", "phono3py and FourPhonon, phonon Boltzmann transport with three-phonon scattering and randomly sampled four-phonon processes, after a fit of force constants to given forces (16 atoms, 540 three-phonon q-points): 4.7 min on 16 vCPUs (Intel Xeon).", "Together these used 13 vCPU-hours."]}}